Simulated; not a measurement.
{"formula": "LuAgPb", "space_group": "P-62m", "property": "plasma frequency and Fermi velocity", "method": {"name": "r²SCAN", "program": "The DFT code and BoltzTraP2 26.3.1", "known_error": "In our tests on 28 metals, its plasma frequencies missed the measured ones by 13% in the median and were mostly too high, most of all in the magnets Fe and FeSn, at 1.7 and 2.6 times the measured."}, "notes": ["BoltzTraP2 interpolated the bands from 231 irreducible k-points. The sums over the Fermi surface are at 300 K, without spin–orbit coupling. The plasma frequency is Drude's, unscreened. All electrons are taken to have one mean free path λ, which isn't calculated. Correlations that make electrons heavier are left out.", "The remaining notes are on the crystal's structure and ground state.", "A real form can lie above another if it is made at high pressure or temperature. DFT can also misrank two forms, as r²SCAN puts rutile above anatase, and hcp Co above bcc."], "caution": "The crystal's structure or ground state is in some doubt; see the notes after the results.", "structure": {"cell": {"a": 7.399, "c": 4.48}, "sites": [["Lu", "3f", 0.43, 0, 0], ["Ag", "3g", 0.7536, 0, 0.5], ["Pb", "1a", 0, 0, 0], ["Pb", "2d", "1/3", "2/3", 0.5]], "relaxed_in": "r²SCAN", "starting_structure": "a calculated one from the Materials Project"}, "values": {"plasma_frequency_eV": 1.67, "rms_fermi_velocity_1e5_m_per_s": 4.63, "resistivity_times_mean_free_path_1e-16_ohm_m2": 85.3, "lowest_plasma_frequency_eV": 1.4, "highest_plasma_frequency_eV": 2.11, "resistivity_times_mean_free_path_along_best_axis_1e-16_ohm_m2": 54.5, "resistivity_times_mean_free_path_along_worst_axis_1e-16_ohm_m2": 119}, "ground_state": {"method": "r²SCAN", "program": "dft", "energy_above_hull_meV_per_atom": 20, "magnetic_order": "none"}, "notes_on_the_results": {"notes": ["The plasma frequency is 1.40 eV in the ab plane and 2.11 along c, with a root mean square of 1.67. On their own k-mesh, these sums have 0.12 states per eV and atom at the Fermi level.", "The resistivity times λ is 119 × 10⁻¹⁶ Ω m² in the ab plane and 54.5 along c, with a harmonic mean of 85.3.", "The remaining notes are on the crystal's structure and ground state.", "The crystal lies 20 meV per atom above another structure of this formula, one built by analogy with a form of HoAgPb, in space group P6_3mc."]}, "run_times": {"this_property": ["r²SCAN single point with band energies, 2 runs (9 atoms, 243 k-points): 30 s (bands at 48 k-points) and 40 s (bands at 96 k-points) on 4 vCPUs (AMD EPYC).", "r²SCAN single point with band energies, 3 runs (9 atoms, 243 k-points): from 22 s (bands at 231 k-points) to 36 s (bands at 320 k-points) on 16 vCPUs (AMD EPYC), summing to 92 s.", "BoltzTraP2, band interpolation and Boltzmann transport, 3 runs (9 atoms): from 4 s (5 bands, 48 irreducible k-points) to 7 s (6 bands, 231 irreducible k-points) on 4 vCPUs (AMD EPYC), summing to 17 s.", "Together these used 30 vCPU-minutes."]}}